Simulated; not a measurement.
{"formula": "RbK2PdF5", "space_group": "P4/mbm", "property": "electric field gradients and quadrupole couplings", "method": {"name": "r²SCAN", "program": "dft", "known_error": "In our tests on 74 crystals, 83 quadrupole couplings of various elements lay typically 10% from the measured ones, and within 25% four times in five, though small ones can be far off."}, "notes": ["The gradients are for atoms at rest. Vzz is the tensor's principal value of largest size. A coupling is the size of eQVzz/h, for the isotope's tabulated quadrupole moment Q (Stone, IAEA, INDC(NDS)-0833, 2021). A site's number counts its element's sites in the structure's order.", "The remaining notes are on the crystal's structure and ground state.", "In our tests on compounds of Rh, Ir, Pd, Pt or Au with oxygen or a halogen, the gap in r²SCAN was typically 30 to 50% narrower than HSE06's, which may itself be too wide."], "values": {"sites": {"Rb": {"Vzz_1e21_V_per_m2": -3.38, "asymmetry": 0.0, "isotope": "87Rb", "quadrupole_coupling_size_MHz": 10.9, "highest_NQR_line_MHz": 5.45}, "K": {"Vzz_1e21_V_per_m2": -2.45, "asymmetry": 0.27, "Vzz_axis": "at right angles to c", "isotope": "39K", "quadrupole_coupling_size_MHz": 3.57, "highest_NQR_line_MHz": 1.81}, "Pd": {"Vzz_1e21_V_per_m2": null}, "F1": {"Vzz_1e21_V_per_m2": 0.91, "asymmetry": 0.0}, "F2": {"Vzz_1e21_V_per_m2": 14.4, "asymmetry": 0.02}}}, "structure": {"cell": {"a": 7.154, "c": 6.215}, "sites": [["Rb", "2a", 0, 0, 0], ["K", "4h", 0.1725, 0.6725, 0.5], ["Pd", "2d", 0, 0.5, 0], ["F", "2b", 0, 0, 0.5], ["F", "8k", 0.363, 0.863, 0.2224]], "relaxed_in": "r²SCAN", "starting_structure": "a calculated one from the Materials Project"}, "ground_state": {"method": "r²SCAN", "program": "dft", "energy_above_hull_meV_per_atom": 0, "magnetic_order": "none"}, "notes_on_the_results": {"notes": ["In 10²¹ V/m², Vzz comes out as −20.1 (asymmetry 0.00) at Pd. That isn't given as a value, since it's what is left of large parts that cancel, on which our codes have disagreed."]}, "run_times": {"this_property": ["r²SCAN single point with electric field gradients (18 atoms, 128 k-points): 14 s on 4 vCPUs (AMD EPYC)."]}}